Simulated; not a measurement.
{"property": "XPS core-level shifts at a defect", "host": "silicon", "formula": "Si", "space_group": "Fd-3m", "defect": "Zr on a site of Si", "symbol": "Zr_Si(0)", "charge": 0, "series": ["Core-level shifts of the host's atoms around a guest on a site of Si in silicon"], "method": "Every value is calculated by DFT, and not measured, in the plane-wave PAW program VASP 6.6.1. The cell has 216 sites, on a lattice from r²SCAN in our DFT code, with one mean-value k-point, a cutoff of 320 eV and the PAW files Si_GW and Zr_sv. The start is the lowest state of this charge in an earlier search of many sites, shapes and spins, in r²SCAN and HSE06. Its relaxation is in the meta-GGA r²SCAN, as a closed shell. That state's bonds, charges and core levels are used to choose at most three atoms, within 5.5 Å of the defect. On that structure, r²SCAN, the screened hybrid HSE06 and the GGA PBEsol give each one's binding energy as the difference of two total energies (ΔSCF), without and with a whole core hole. Its electron leaves the cell, the valence electrons relax, and the atoms and the other core electrons are held. The hole has no spin, and there is no spin–orbit coupling. Such an energy holds a constant of the PAW file, so only its shift is given, from a reference in the same supercell. Our own code aligns each cell with the perfect one by its far atoms' core levels, and takes out the potential of a charged defect's images, as Kumagai and Oba's point charges (Phys. Rev. B 89, 195205) in the crystal's calculated static permittivity. The warm-ups start from neutral atoms' density, which in a charged cell draws a harmless warning from VASP's mixer (BRMIX).", "definitions": "A positive shift is to a higher binding energy. It's that between two peaks of one sample, with one Fermi level, in the limit of few defects. A defect that moves the Fermi level also moves all the peaks together, which isn't counted. A charged defect's own potential is counted, with no screening by free carriers or by a nearby defect of the other sign. The initial-state part is from the Kohn–Sham core level in the ground state, and the screening part is the rest, which is negative where the electrons screen the hole better than at the reference. The final state is the one that an SCF with a closed shell reached, and there are no satellites, widths or intensities. Few atoms lie beside a dilute defect, so a shift doesn't show that its peak could be seen. A small v is a vacancy.", "lab_check": "This method missed its lab check, whose mark was a mean miss of 25%. On 36 shifts of a host's atom with one or two known bonds changed, r²SCAN's mean miss was 0.63 eV, or 56% of the measured shifts' mean size (59% in HSE06 and 52% in PBEsol). Of the 34 that were measured at 0.3 eV or more, it gave 33 the right sign and 1 almost no shift, but it gave the smaller shift of Si–H in silicon the wrong sign. All are lines of O, C, Si, Ge or As, so no metal's line was checked, and none was measured at a lone defect in a bulk crystal. They are of the same bond at a surface, at an interface or in a film, where its strain, screening and charge differ. Our shift was too large in 13 of the 14 where our defect was charged (mostly O–H), and too small in 15 of the 22 where it was neutral. On 6 shifts between two forms of a guest, mostly in heavily doped or implanted samples, r²SCAN's mean miss was 2.55 eV (89%), with every sign right. Most of that miss is from two shifts in SiO₂ between forms of opposite charge, which it made about 2.5 times too large.", "known_error": "In our tests in r²SCAN, a cell about twice as large moved 35 shifts at 16 charged defects by a mean 0.02 eV (1.5% of their mean size) and at most 0.08, and 12 shifts at 6 neutral ones by a mean 0.04 eV (6%) and at most 0.15, at a deep defect in silicon. A cutoff of 600 eV with harder PAW files for the light elements moved 20 shifts by a mean 0.01 eV (0.7%). Like atoms' core levels in the perfect cells differ by up to 0.04 eV, and mostly by under 0.01, so a shift of under 0.1 eV means little. Searching 47 defects again, with three times the random moves, found a state that was over 0.1 eV lower at 5 of their 154 stable charges (3%), all in oxides.", "notes": ["Zr's own line isn't given, as this defect is the reference for Zr's other forms in this crystal.", "With one k-point, atoms that should be alike beside a deep defect in silicon can differ in their places and shifts, and the most shifted of them is the one given. ", "In our tests on a few gas molecules, the frozen core of this PAW file for Si made Si 2p shifts about 10% larger than all-electron ΔSCF's in PySCF with bonds to F or Cl, and about 20% with bonds to O."], "lines": [{"line": "Si 2p", "atom": "Si4", "which": "the Si whose bonds the defect changes most, or one of several such, which is on or near a site of its own, 2.5 Å from the nearest part of the defect", "neighbours_in_r²SCAN": "3 Si at 2.31 to 2.40 Å and 1 Zr at 2.55 Å", "against": "the line of Si in the perfect crystal", "shift_eV": {"r²SCAN": -0.68, "HSE06": -0.69, "PBEsol": -0.62}, "agreement_between_methods": "The three methods agree on the sign. They span 0.07 eV, or 11% of their mean size.", "parts_in_r²SCAN_eV": {"initial_state": -0.59, "screening": -0.09}, "alignment_and_images_included_in_r²SCAN_eV": 0.02, "reference_sites_in_r²SCAN": [{"neighbours": "4 Si at 2.36 Å"}]}, {"line": "Si 2p", "atom": "Si9", "which": "of the Si at and around the defect, the one with the largest positive initial-state shift, which is on or near a site of its own, 3.7 Å from the nearest part of the defect", "neighbours_in_r²SCAN": "4 Si at 2.36 to 2.38 Å", "against": "the line of Si in the perfect crystal", "shift_eV": {"r²SCAN": 0.16, "HSE06": 0.17, "PBEsol": 0.14}, "agreement_between_methods": "The three methods agree on the sign. They span 0.03 eV, or 19% of their mean size.", "parts_in_r²SCAN_eV": {"initial_state": 0.2, "screening": -0.04}, "alignment_and_images_included_in_r²SCAN_eV": 0.02, "reference_sites_in_r²SCAN": [{"neighbours": "4 Si at 2.36 Å"}]}], "structure_in_r²SCAN": {"shape": "One Zr lies 0.89 Å from a 4-fold site of Si, with 7 Si at 2.54 to 3.17 Å.", "largest_force_eV_per_Å": 0.03, "triplet_above_the_closed_shell_at_this_structure_and_k_point_eV": 1.07, "nearest_and_most_shifted_atoms": {"columns": "atom, x, y and z (Å from the defect's middle), and initial-state shift (eV; Si 2p) from its own site in the perfect crystal, or for one of the defect's own atoms from its reference", "rows": ["Zr1 0.000 0.000 0.000 –", "Si2 0.934 0.935 2.174 -0.59", "Si3 0.934 -2.174 -0.936 -0.59", "Si4 -2.172 0.935 -0.940 -0.59", "Si5 -1.648 -1.648 1.645 -0.29", "Si6 2.197 2.197 0.573 +0.19", "Si7 2.196 -0.576 -2.201 +0.19", "Si8 -0.576 2.200 -2.203 +0.19", "Si9 3.538 0.820 -0.823 +0.20", "Si10 0.819 3.540 -0.822 +0.20", "Si11 0.818 0.820 -3.543 +0.20", "Si12 -0.543 2.291 3.327 -0.02", "Si13 2.291 -0.541 3.328 -0.02", "Si14 -3.330 2.290 0.536 -0.02", "Si15 2.290 -3.330 0.538 -0.02", "Si16 -0.541 -3.329 -2.293 -0.02"]}, "primitive_cell_Å": ["0.0000 2.7221 -2.7221", "-2.7221 -2.7221 0.0000", "0.0000 2.7221 2.7221"], "supercell_matrix": [[-3, -6, -3], [-3, 0, 3], [-3, 0, -3]], "nearest_image_Å": 16.3}, "run_times": ["r²SCAN relaxation in VASP, with core levels and a triplet's single point (216 atoms): 741 s on 16 vCPUs (AMD EPYC).", "r²SCAN relaxation of the perfect cell in VASP, with core levels and Bader charges (216 atoms): 466 s on 16 vCPUs (AMD EPYC).", "r²SCAN single point in VASP, and its Bader charges in critic2 (216 atoms): 447 s on 16 vCPUs (Intel Xeon).", "r²SCAN single points without a core hole and with each, in VASP, from a semilocal warm-up, 2 runs (216 atoms): 488 to 1,426 s each on 16 vCPUs (AMD EPYC, Intel Xeon).", "HSE06 single point without a core hole, in VASP, from a semilocal warm-up, 2 runs (216 atoms): 1,251 to 1,394 s each on 16 vCPUs (AMD EPYC).", "HSE06 single point with a core hole, in VASP, from a semilocal warm-up, 3 runs (216 atoms): 870 to 1,411 s each on 16 vCPUs (AMD EPYC, Intel Xeon).", "PBEsol single points without a core hole and with each, in VASP, from a semilocal warm-up, 2 runs (216 atoms): 297 to 417 s each on 16 vCPUs (AMD EPYC).", "PBEsol single point without a core hole, in VASP, from a semilocal warm-up (216 atoms): 156 s on 16 vCPUs (AMD EPYC)."]}